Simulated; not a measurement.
{"material": "P3₁21 GeO₂(10-10) on Fm-3m Al(111)", "what": "A dielectric film's permittivity, and the inverse capacitance of its ideal interface, calculated in r²SCAN+rVV10", "check_against_measurements": "The interface capacitance from this method failed its check against measurements, so it is only an ideal, abrupt interface's and shouldn't be taken for a real device's. On six measured capacitors it did worse than guessing, being about 60 m²/F too low for two of amorphous Al₂O₃, for which sapphire stood in, and from 7 too low to 9 too high for the others. The permittivities were far better than guessing, but also missed the bars that were set beforehand: the static one through a few crystals with soft modes, and the electronic one narrowly.", "cell": {"method": "Both lattices are from r²SCAN+rVV10 in VASP, and the electrode is strained to fit the film. This is the pair's smallest fit, whose faces needn't be those that would grow. The learned potential PET-MAD, with D3's dispersion, relaxed 32 placings and chose the endings and how the two lie. r²SCAN+rVV10 in our DFT code then relaxed the stack to 0.01 eV/Å, within any symmetry that it nearly had, and with the electrode's last 3 Å held where that potential left it. The DFT runs have no spin. It wasn't searched for unstable modes, and nothing tests whether the two would react.", "film": {"bulk_lattice_lengths_A": [4.927, 4.927, 5.651], "atoms": 45, "thickness_between_outer_atoms_A": 19.7, "plane_at_the_interface_before_relaxing": "2 O"}, "electrode": {"bulk_lattice_lengths_A": [3.978, 3.978, 3.978], "atoms": 20, "thickness_between_outer_atoms_A": 9.4, "plane_at_the_interface_before_relaxing": "4 Al", "strain_in_the_plane": "+1.1% and +0.4%"}, "shortest_distance_across": "1.77 Å, from the electrode's Al to the film's O"}, "definitions": "The permittivity is along the film's normal. For a film of thickness t, 1/C per area is t/(ε ε₀) plus this one interface's inverse capacitance, and a capacitor's other interface adds its own. t counts from where the film would begin if all its atoms had the density of its middle, and each Å by which that plane is moved into the film adds 11.29/ε m²/F. A negative value only means that the film acts thinner than t. The added oxide thickness is the same quantity in Å of SiO₂. The electrode's imperfect screening is included. A small part of that, the Fermi level's rise within its bands, was worked out from its levels outside the program. Here t counts from 1.21 Å above the electrode's highest atom. Our DFT code's own output counts t from the input's dielectric_boundary, midway between the two sides, and lacks that small part, so it prints another value.", "with_relaxed_ions": {"method": "r²SCAN+rVV10, on 5×5 k-points with 0.15 eV of Gaussian smearing. A charged sheet over the film draws in 3×10¹² electrons per cm², and the values come from a straight line through the potential's change in the film. The ions relax in its field, at 0 K, with the film free along its normal and in shear but clamped in its plane. Constant forces cancel those that the first relaxation left.", "program": "Our DFT code (PAW, 500 eV)", "known_error": "The permittivity was a median of 4% from measurements at room temperature, on 39 crystals, but four of the five measured above 30 came out 18 to 110% too high. The inverse capacitance failed its check, and in trials on about 40 stacks a thicker film, a tighter relaxation or an electrode's finer k-mesh moved it by up to 0.8 m²/F, but for one that then fell into another structure.", "errors_from_the_lines_bend_and_any_leak_alone": {"permittivity": 0.05, "inverse_capacitance_m2_per_F": 0.1}, "static_permittivity": 6.47, "inverse_interface_capacitance_m2_per_F": -0.2, "added_oxide_thickness_A": -0.1}, "with_frozen_ions": {"method": "r²SCAN+rVV10, on 5×5 k-points with 0.15 eV of Gaussian smearing. A charged sheet over the film draws in 3×10¹² electrons per cm², and the values come from a straight line through the potential's change in the film. The ions are frozen.", "program": "Our DFT code (PAW, 500 eV)", "known_error": "The permittivity was 5% too high on average, against 36 measured crystals. This inverse capacitance wasn't compared with measurements. A k-mesh twice as fine moved it by up to 0.3 m²/F on ten electrodes. VASP repeated it within 0.5 on five of the six stacks that had a value in both codes.", "errors_from_the_lines_bend_and_any_leak_alone": {"permittivity": 0.01, "inverse_capacitance_m2_per_F": 0.1}, "electronic_permittivity": 2.99, "inverse_interface_capacitance_m2_per_F": -1.5, "added_oxide_thickness_A": -0.5}, "bulk_crystal": {"method": "The dielectric response of the film's bulk crystal in r²SCAN+rVV10, along the film's normal, at 0 K and in a fixed cell", "program": "our DFT code", "known_error": "Against measurements, the electronic value was 5% too high on average (41 crystals). The static one was a median of 5% off (43), but up to 60% too high where a mode is soft, and over three times too high in rutile.", "pressure_at_this_lattice_GPa": -0.1, "static_permittivity": 6.02, "electronic_permittivity": 2.99}, "structure": {"about": "As relaxed above. The first 45 atoms are the film's.", "cell_in_the_plane_A": [[4.927, 0.0], [0.0, 5.651]], "symbols": "O Ge O O O Ge Ge O O O Ge O O O Ge Ge O O O Ge O O O Ge Ge O O O Ge O O O Ge Ge O O O Ge O O O Ge Ge O O Al Al Al Al Al Al Al Al Al Al Al Al Al Al Al Al Al Al Al Al", "positions_A": "3.20 0.40 36.79; 3.89 1.75 35.91; 3.72 3.23 36.81; 0.61 1.31 35.54; 1.46 4.27 35.41; 3.10 4.56 35.87; 0.65 5.52 34.50; 3.95 4.92 34.35; 3.19 2.15 34.36; 1.32 0.38 32.99; 2.39 1.78 32.87; 1.50 3.24 32.52; 3.52 1.34 31.62; 4.19 4.24 31.18; 0.92 3.74 30.95; 3.37 -0.02 30.52; 1.74 5.10 30.23; 1.10 2.33 29.94; 3.99 0.50 28.97; 0.08 1.86 28.61; 4.04 3.27 28.25; 1.12 1.37 27.30; 1.75 4.24 26.93; 3.40 3.75 26.70; 0.94 -0.02 26.24; 4.21 5.14 26.00; 3.59 2.35 25.67; 1.55 0.48 24.69; 2.57 1.87 24.35; 1.59 3.28 24.01; 3.60 1.37 23.04; 4.23 4.24 22.66; 0.96 3.75 22.45; 3.42 -0.01 21.98; 1.77 5.13 21.73; 1.17 2.32 21.47; 4.03 0.50 20.43; 0.20 1.82 20.11; 4.23 3.28 19.70; 1.30 1.27 18.89; 1.97 4.25 18.26; 3.61 3.67 18.13; 1.31 0.12 17.55; 4.47 5.03 17.26; 3.88 2.30 17.11; 0.14 0.80 6.00; 1.78 0.81 8.31; 0.93 2.22 10.60; 0.08 0.80 12.96; 1.75 0.81 15.16; 0.14 3.63 6.00; 1.78 3.64 8.31; 0.93 5.05 10.61; 0.03 3.63 12.91; 1.73 3.61 15.01; 2.60 2.22 6.00; 4.24 2.22 8.31; 3.40 3.63 10.59; 2.57 2.21 12.86; 4.16 2.24 15.36; 2.60 5.04 6.00; 4.24 5.05 8.31; 3.41 0.81 10.57; 2.56 5.07 12.86; 4.18 5.05 15.36"}, "run_times": ["structure search with the learned potential PET-MAD and D3 (65 atoms): 240 s on 16 vCPUs (AMD EPYC).", "r²SCAN+rVV10 relaxation of the stack in our DFT code (65 atoms): 181 s on 16 vCPUs (AMD EPYC).", "r²SCAN+rVV10 gating of the stack with frozen ions in our DFT code (65 atoms): 277 s on 16 vCPUs (Intel Xeon).", "r²SCAN+rVV10 gating of the stack with relaxed ions in our DFT code (65 atoms): 845 s on 16 vCPUs (AMD EPYC).", "r²SCAN+rVV10 dielectric response of the bulk crystal in our DFT code (9 atoms): 50 s on 16 vCPUs (AMD EPYC)."]}